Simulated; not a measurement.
{"step": "Ru(PhEt)(chd)* → Ru(PhEt)* + chd*", "abbreviations": {"PhEt": "ethylbenzene, C8H10", "chd": "1,3-cyclohexadiene, C6H8"}, "face": "Ru(10-15)", "about": "Part of a network of reactions for the thermal atomic layer deposition of Ru on itself. The slab was cut from the crystal at rev-vdW-DF2's lattice (a = 2.711, c = 4.276 Å), and is 7.2 Å thick, with its lowest 50% of atoms held. It has narrow (0001) terraces, between steps of both close-packed sorts. In rev-vdW-DF2's tests of this slab with Cl, CO and an adatom, a finer k-mesh than the energies' moved an energy of adsorption by up to 0.01 eV (0.6%), a wider cell (where the site was the same) by 0.01 eV (0.6%), and more held layers by 0.13 eV (7.0%), where the percentages are of those energies' mean size.", "method": "Plane-wave PAW DFT in our DFT code. rev-vdW-DF2 made the structures and vibrations, from starts that learned potentials proposed, and r²SCAN+rVV10, optB88-vdW and RPBE are single points on those structures. optB88-vdW is close kin to rev-vdW-DF2, so their agreement shows little, and RPBE has no dispersion, so it binds large fragments too weakly. A star marks what is adsorbed. Each fragment is alone in its cell on a clean face, where a film that grows is crowded and rough. Energies are electronic, with no zero-point energy unless they say so. The slab is Ru100, with its lowest 50 atoms held, in a cell of 1.69 nm² by 25 Å, with a dipole correction. Its k-mesh is 2×2 shifted for structures and 2×2 shifted for energies, which are extrapolated from a Gaussian smearing of 0.2 eV. Each energy had a search for lower electronic states. rev-vdW-DF2's also tested for a magnet, and the other methods have spin only where it found one. Wavenumbers are with the slab held still, so by the reduced mass the stretch of a bond to one of its atoms is too low, by up to about half where that atom is much the lighter. Reactants and products are each at their lowest found, and apart, from runs that aren't among those timed here. For a metal complex that any cycle doses, a whole silane, H2, O2, O3 and N2O, that is only among the forms in which it lands from the gas. Free molecules and solids were relaxed in rev-vdW-DF2 too, in cells and meshes of their own, and each method has one cutoff for them and the slab. Atoms count as bonded within 1.22 times the sum of their covalent radii plus 0.1 Å, and hollows of different stacking aren't told apart.", "search": "The learned potential PET-MAD began 32 scans, and refined the lowest, which it also tried at 24 other places. Another learned potential climbed from 32 copies of the lowest tops. DFT tried 3 of the lowest paths, and a lower one may exist. Moves between sites and conformers are taken to be faster than the step. One calculator jumped between all these structures, which is the likely cause of any warning on its trajectory's energy.", "known_errors": ["Against 15 barriers of small molecules on Ru, Rh, Ir and NiAl, derived from measurements (three are those of functionals that match molecular beams, one of them RPBE), the mean absolute error was 0.41 eV (46% of the mean size) in rev-vdW-DF2, 0.50 (55%) in r²SCAN+rVV10, 0.35 (39%) in optB88-vdW and 0.16 (18%) in RPBE. On average rev-vdW-DF2 put the 7 from the gas 0.56 eV (77%) too low, the 5 splittings on the surface 0.29 eV (31%) too low and the 3 recombinations 0.28 eV (22%) too high. In rev-vdW-DF2, 29 differences between them of over 0.2 eV (0.87 on average) were 58% off, and 86% had the right sign. So rev-vdW-DF2 missed our pass mark (0.2 eV and 25%, with differences under 50% off and 85% right in sign). RPBE met it. Trends between faces are barely tested. No measured case had a halogen, a precursor or a large ligand, or was on Mo or a silicide.", "In all 26 whole reactions that were checked against tabulated enthalpies (of metal halides, carbonyls and RuO₄), all four methods put the way from the gaseous precursor to the film too far uphill, by a mean 1.6 to 1.9 eV a molecule (47% to 57% of the mean size). Their spread doesn't show this error, and how it's shared among the steps is unknown.", "A random 162 steps were searched again on PET-MAD alone, about three times as hard and from another seed. In rev-vdW-DF2 its top was over 0.1 eV lower (about 14% of a typical barrier) in 24, and that much higher in 11. Only 10 of the lower ones were converged saddles that lead to the products, and those were at most 0.5 eV lower.", "As a test of the program alone, VASP made r²SCAN+rVV10 single points on the same structures for 1099 steps of smaller fragments without spin. Its barriers differed from our DFT code's by a mean 0.004 eV (0.6% of their mean size), and by at most 0.03."], "outcome": "The top is a saddle that was converged on DFT's forces, with a negative curvature along its mode. DFT relaxations from its two sides gave the structures before and after it. Those could stop at 0.05 eV/Å, so either may be a shelf and no true minimum.", "top_above_the_reactants_eV": {"rev-vdW-DF2": 0.53, "r²SCAN+rVV10": 0.51, "optB88-vdW": 0.54, "RPBE": 0.65, "range": "0.14 eV, 25% of their mean size (0.03 eV without RPBE)"}, "top_above_the_free_molecule_eV": {"rev-vdW-DF2": -5.01, "r²SCAN+rVV10": -5.7, "optB88-vdW": -4.84, "RPBE": -1.77, "range": "3.93 eV, 91% of their mean size (0.86 eV without RPBE)", "signs": "agree"}, "reaction_energy_eV": {"rev-vdW-DF2": -0.82, "r²SCAN+rVV10": -0.93, "optB88-vdW": -0.84, "RPBE": -0.87, "range": "0.11 eV, 13% of their mean size (0.11 eV without RPBE)", "signs": "agree"}, "rates": {"about": "By transition-state theory, at kT/h over the highest in free energy of the top and the two sides, with no tunnelling, diffusion or count of equivalent paths. Where two fragments meet, a constant is per site, and is to be multiplied by both coverages. The adsorbate's atoms vibrate harmonically on a rigid slab, with imaginary modes and those under 50 cm⁻¹ raised to that, which understates the entropy of what is loosely bound.", "°C": [200, 300, 400], "forward": {"rev-vdW-DF2_zero_point_change_to_the_top_eV": -0.03, "rev-vdW-DF2_prefactor_over_the_top_at_300_°C_per_s": "1.3e+13", "log10_rate_constant_per_s": {"rev-vdW-DF2": [7.8, 8.8, 9.5], "r²SCAN+rVV10": [8.0, 8.9, 9.6], "optB88-vdW": [7.7, 8.7, 9.4], "RPBE": [6.5, 7.7, 8.6], "range": [1.5, 1.2, 1.0], "range_without_RPBE": [0.3, 0.2, 0.2]}}, "backward": {"rev-vdW-DF2_zero_point_change_to_the_top_eV": -0.06, "rev-vdW-DF2_prefactor_over_the_top_at_300_°C_per_s": "4.1e+12", "log10_rate_constant_per_s": {"rev-vdW-DF2": [-1.2, 1.2, 2.9], "r²SCAN+rVV10": [-2.2, 0.4, 2.2], "optB88-vdW": [-1.5, 1.0, 2.7], "RPBE": [-3.0, -0.2, 1.7], "range": [1.8, 1.4, 1.2], "range_without_RPBE": [1.0, 0.8, 0.7]}}, "from_the_gas": {"about": "Of an ideal gas that is trapped at every collision, and then either leaves or takes this step, on 15 sites a nm².", "collisions_per_site_and_s_at_10_Pa": [4800.0, 4300.0, 4000.0], "log10_chance_per_collision": {"rev-vdW-DF2": [0.0, 0.0, 0.0], "r²SCAN+rVV10": [0.0, 0.0, 0.0], "optB88-vdW": [0.0, 0.0, 0.0], "RPBE": [0.0, 0.0, 0.0], "range": [0.0, 0.0, 0.0], "range_without_RPBE": [0.0, 0.0, 0.0]}}}, "in_rev-vdW-DF2": {"apart": {"Ru(PhEt)(chd)*": "Ru to 5 Ru; C to 1 Ru (×8); C to 2 Ru", "Ru(PhEt)*": "Ru to 5 Ru; C to 1 Ru (×4)", "chd*": "C to 1 Ru (×4)"}, "along_the_path": {"before": {"eV_against_the_top_on_the_structures_mesh": -0.41, "parting_Ru1–C24_Å": 2.48, "bonded": "Ru to 5 Ru; C to 1 Ru (×10); H to 1 Ru"}, "top": {"eV_against_the_top_on_the_structures_mesh": 0.0, "parting_Ru1–C24_Å": 3.13, "bonded": "Ru to 5 Ru; C to 1 Ru (×8); C to 2 Ru"}, "after": {"eV_against_the_top_on_the_structures_mesh": -0.69, "parting_Ru1–C24_Å": 4.34, "bonded": "Ru to 5 Ru; C to 1 Ru (×9); H to 1 Ru"}}, "at_the_top": {"bonds_to_the_slab_Å": {"Ru1–Ru(s)": [2.5, 2.54, 2.58, 2.66, 2.7], "C9–Ru(s)": [2.17], "C10–Ru(s)": [2.41], "C12–Ru(s)": [2.2], "C14–Ru(s)": [2.33], "C18–Ru(s)": [2.45], "C20–Ru(s)": [2.19], "C22–Ru(s)": [2.2], "C24–Ru(s)": [2.41, 2.5], "C32–Ru(s)": [2.24]}, "own_bonds_Å": {"C2–C6": 1.52, "C6–C9": 1.52, "C9–C10": 1.44, "C10–C12": 1.46, "C12–C14": 1.43, "Ru1–C16": 2.12, "C14–C16": 1.45, "Ru1–C18": 2.49, "C9–C18": 1.44, "C16–C18": 1.45, "C20–C22": 1.43, "C22–C24": 1.46, "C24–C26": 1.53, "C26–C29": 1.54, "C20–C32": 1.43, "C29–C32": 1.51}, "bader_charge_e": -0.65, "bader_charges_e": {"Ru1": 0.13, "C2": 0.02, "C6": 0.06, "C9": -0.08, "C10": -0.12, "C12": -0.1, "C14": -0.1, "C16": -0.13, "C18": -0.12, "C20": -0.11, "C22": -0.12, "C24": -0.19, "C26": 0.01, "C29": 0.02, "C32": -0.11}, "work_function_eV": {"clean": 4.87, "with_it": 3.8}, "d_band_centre_of_the_bonded_atoms_when_clean_eV": -1.43, "largest_move_of_a_slab_atom_Å": 0.14, "wavenumbers_cm-1": "67i 47 71 81 87 92 106 132 150 152 163 175 192 208 245 251 266 285 293 309 389 397 463 466 499 506 509 555 571 623 703 709 734 742 772 773 783 814 833 843 857 860 866 886 903 930 952 961 967 972 986 1029 1036 1051 1060 1085 1092 1113 1117 1141 1178 1207 1219 1247 1260 1284 1295 1323 1329 1341 1358 1375 1388 1394 1406 1416 1423 1425 1431 1436 1442 2586 2663 2686 2851 2861 2874 2887 2907 2968 3008 3013 3015 3021 3027 3051 3059 3060 3083", "structure_Å": "Ru1 0.00 0.00 0.57; C2 2.72 4.99 2.55; H3 2.47 6.00 2.91; H4 3.54 4.59 3.17; H5 3.11 5.12 1.52; C6 1.49 4.10 2.59; H7 1.14 4.01 3.64; H8 0.64 4.60 2.06; C9 1.67 2.69 2.05; C10 2.95 2.15 1.67; H11 3.80 2.83 1.61; C12 3.25 0.73 1.82; H13 4.29 0.45 1.97; C14 2.21 -0.17 2.20; H15 2.47 -1.16 2.57; C16 0.87 0.33 2.47; H17 0.24 -0.22 3.17; C18 0.61 1.74 2.25; H19 -0.35 2.14 2.60; C20 -4.97 -0.35 2.21; H21 -5.67 0.45 2.48; C22 -3.60 -0.05 1.93; H23 -3.22 0.97 1.98; C24 -2.68 -1.16 1.69; H25 -1.60 -0.85 1.79; C26 -2.98 -2.40 2.54; H27 -2.77 -2.14 3.60; H28 -2.30 -3.23 2.30; C29 -4.46 -2.84 2.42; H30 -4.59 -3.69 1.71; H31 -4.80 -3.26 3.39; C32 -5.37 -1.70 2.00; H33 -6.44 -1.92 2.00; Ru(s) -0.74 1.28 -1.50; Ru(s) 0.62 -1.24 -1.52; Ru(s) -2.02 -1.07 -0.62; Ru(s) 1.26 2.31 -0.04; Ru(s) 2.57 -0.12 -0.10; Ru(s) -4.58 -0.81 0.11"}}, "notes": ["Whatever has over nine atoms other than H is in a wider cell than the rest. Each energy is taken against its own cell's clean slab."], "doubts": ["Some of these results are doubtful; see the notes after them."], "notes_on_the_results": {"doubts": ["Ru(PhEt)(chd)* is 0.23 eV higher in rev-vdW-DF2 in the lowest pose found with no bond past the usual limit.", "Ru(PhEt)(chd)* has a ring that lies on the slab, and holds its Ru by only one carbon, so it's well on the way to splitting.", "Ru(PhEt)* has a ring that lies on the slab, and holds its Ru by only one carbon, so it's well on the way to splitting."]}, "run_times": ["a search for a fragment's poses with the learned potential PET-MAD (133 atoms): 1,886 s on 16 vCPUs (AMD EPYC).", "a search for a step's saddles with the learned potential PET-MAD (133 atoms): 2,789 s on 16 vCPUs (AMD EPYC).", "rev-vdW-DF2 search for a saddle and its ends in our DFT code, with the learned potential PET-MAD choosing the steps (133 atoms): 3,408 s on 16 vCPUs (AMD EPYC).", "rev-vdW-DF2 relaxation of a slab in our DFT code (100 atoms): 60 s on 16 vCPUs (AMD EPYC).", "rev-vdW-DF2 single point on a slab in our DFT code, with a search for lower electronic states, 3 runs (100 to 133 atoms): 44 to 1,109 s each on 16 vCPUs (AMD EPYC, Intel Xeon).", "r²SCAN+rVV10 single point on a slab in our DFT code, with a search for lower electronic states, 2 runs (100 to 133 atoms): 226 to 1,075 s each on 16 vCPUs (AMD EPYC, Intel Xeon).", "optB88-vdW single point on a slab in our DFT code, with a search for lower electronic states, 2 runs (100 to 133 atoms): 54 to 113 s each on 16 vCPUs (AMD EPYC).", "RPBE single point on a slab in our DFT code, with a search for lower electronic states, 2 runs (100 to 133 atoms): 59 to 75 s each on 16 vCPUs (AMD EPYC, Intel Xeon).", "searches for saddles and their ends with a learned potential, and not DFT (133 atoms): 25 s on one shared H100.", "rev-vdW-DF2 force constants of an adsorbate by finite differences in our DFT code, 6 runs (133 atoms): 1,316 to 3,920 s each on 16 vCPUs (AMD EPYC, Intel Xeon)."]}